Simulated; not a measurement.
{"formula": "V2CrIr2CuAl2", "space_group": "P-4m2", "property": "Mössbauer parameters", "of": {"nucleus": "193Ir"}, "method": {"name": "r²SCAN", "program": "dft", "known_error": "These runs use the DFT code's usual PAW data, as the ground state did."}, "notes": ["The hyperfine field rests on the calculated magnetic order, leaves out its orbital and dipolar parts, which can be as large, and isn't given as a value. It has hardly been tested at this nucleus, and may be several times off.", "Spin–orbit coupling is left out, which can move the gradients at and beside Ir. In our tests it moved some heavy elements' by next to nothing, and Bi's in Bi₂Se₃ by over half.", "The gradients are those of the magnetic state, whose order, uneven filling of the orbitals or slight distortion can give a site a gradient or an asymmetry that the structure's symmetry forbids.", "The remaining notes are on the crystal's structure and ground state.", "r²SCAN puts the magnetic metals Cr, Fe and Co too low in energy beside many of their compounds, so one that has been made can seem unstable, most of all where that element is among its competing phases.", "r²SCAN can give a metal moments that are too large, or that the real one lacks, and can choose the wrong order."], "values": {"sites": {"Ir1": {"isomer_shift_mm_per_s": 1.31, "quadrupole_splitting_mm_per_s": 0.73, "Vzz_1e21_V_per_m2": 4.73, "asymmetry": 0, "Vzz_axis": "along c", "contact_hyperfine_field_T": null}, "Ir2": {"isomer_shift_mm_per_s": 1.01, "quadrupole_splitting_mm_per_s": -0.85, "Vzz_1e21_V_per_m2": -5.53, "asymmetry": 0, "Vzz_axis": "along c", "contact_hyperfine_field_T": null}}, "mean_isomer_shift_mm_per_s": 1.16}, "structure": {"cell": {"a": 4.192, "c": 6.04}, "sites": [["V", "2g", 0, 0.5, 0.2375], ["Cr", "1a", 0, 0, 0], ["Ir", "1b", 0.5, 0.5, 0], ["Ir", "1d", 0, 0, 0.5], ["Cu", "1c", 0.5, 0.5, 0.5], ["Al", "2g", 0, 0.5, 0.7407]], "relaxed_in": "r²SCAN", "starting_structure": "a calculated one from the Open Quantum Materials Database"}, "ground_state": {"method": "r²SCAN", "program": "dft", "energy_above_hull_meV_per_atom": 62, "magnetic_order": "antiferromagnetic"}, "notes_on_the_results": {"notes": ["The parameters are for atoms at rest. Velocities are for the γ ray of 73 keV. The splitting has the sign of eQVzz, for the ground level's tabulated quadrupole moment Q of +751 mb (Stone, IAEA, INDC(NDS)-0833, 2021). A site's number counts its element's sites in the structure's order.", "At Ir1 the calculation gives a contact hyperfine field of size 11.6 T.", "At Ir2 the calculation gives a contact hyperfine field of zero.", "By Löwdin's projections in the DFT code, Ir1's d orbitals hold 7.98 electrons, and dxy + dx²−y² − (dxz + dyz)/2 − dz² is −0.08, with z along the axis of Vzz; Ir2's d orbitals hold 8.12 electrons, and dxy + dx²−y² − (dxz + dyz)/2 − dz² is +0.08, with z along the axis of Vzz. These counts move charge from anions to cations, so they compare only between sites with like neighbours, and to about 0.03 electron. A positive imbalance makes Vzz more positive, but uneven p orbitals, which aren't counted, often outweigh it.", "The isomer shift is against Ir metal, from the density at the nucleus by a straight line that is fitted to the measured shifts of 7 sites. So few sites make the known error itself unsure, and five of them are complex ions, which we calculated in salts of our own choice."]}, "run_times": {"this_property": ["r²SCAN single point with electric field gradients (16 atoms, 968 k-points, spin-polarised): 1.7 min on 16 vCPUs (Intel Xeon).", "r²SCAN single point with electric field gradients on a coarser k-mesh as a check (16 atoms, 392 k-points, spin-polarised): 3.7 min on 4 vCPUs (Intel Xeon).", "r²SCAN single point (16 atoms, 392 k-points, spin-polarised): 50 s on 16 vCPUs (AMD EPYC).", "Together these used 55 vCPU-minutes."]}}